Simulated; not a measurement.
{"formula": "Zn3MoN4", "space_group": "Pmn2_1", "property": "quasiparticle band gap", "method": {"name": "G₀W₀ from r²SCAN with the DFT code's correction for the incomplete basis and the self-energy's off-diagonal terms, without phonons or spin–orbit coupling, but for the values that name the coupling", "program": "The DFT code, with the basis correction and the off-diagonal terms from", "known_error": "In our tests on 8 compounds of Zn, G₀W₀ from r²SCAN with the basis correction and the self-energy's diagonal alone missed 4 measured band gaps by 0.3 eV on average (by 11% in the median) and by 0.6 at worst, and was too wide in 3 and too narrow in 1. It lay from 0.13 eV below to 1.20 eV above the 4 measured optical gaps, which excitons can lower, and differed from them by 18% in the median. Spin–orbit coupling was included in those tests. This record also has the off-diagonal terms, which usually narrow the gaps of Zn's oxides. With them and with spin–orbit coupling, in 3 compounds of Zn, G₀W₀ from r²SCAN missed 3 measured band gaps by 0.2 eV on average (by 9% in the median) and by 0.3 at worst, and was too wide in 2 and too narrow in 1."}, "notes": ["For the gap with spin–orbit coupling, each band edge is moved as the coupling moves it in r²SCAN.", "Coordinates of k are in the reciprocal axes of the conventional cell."], "values": {"band_gap_eV": 3.32, "gap_type": "indirect", "valence_top_at": "zone-boundary point k = (0, 0.5, 0)", "conduction_bottom_at": "zone-boundary point k = (0.5, 0.5, 0.5)", "least_direct_gap_eV": 3.58, "least_direct_gap_at": "zone-boundary point k = (0, 0.5, 0)", "numerical_error_eV": 0.25, "quasiparticle_weight_at_valence_top": 0.76, "quasiparticle_weight_at_conduction_bottom": 0.77, "gap_between_the_same_states_in_r²SCAN_eV": 2.46, "gap_between_the_same_states_with_bare_exchange_eV": 11.2, "band_gap_with_spin_orbit_eV": 3.31, "least_direct_gap_with_spin_orbit_eV": 3.58}, "structure": {"cell": {"a": 6.499, "b": 5.622, "c": 5.297}, "sites": [["Zn", "2a", 0, 0.1669, 0], ["Zn", "4b", 0.2486, 0.3323, 0.4989], ["Mo", "2a", 0, 0.8299, 0.5001], ["N", "2a", 0, 0.1429, 0.6163], ["N", "2a", 0, 0.8289, 0.1505], ["N", "4b", 0.2368, 0.6735, 0.6158]], "relaxed_in": "r²SCAN", "starting_structure": "a calculated one from the Materials Project"}, "ground_state": {"method": "r²SCAN", "program": "dft", "energy_above_hull_meV_per_atom": 0, "band_gap_eV": 2.46, "magnetic_order": "none"}, "notes_on_the_results": {"notes": ["On 32 k-points, with the screening and the empty bands cut off at 100 eV, G₀W₀'s gap is an unconverged 3.39 eV between the two states that form the edges with the basis correction, but before the bands mix. Extrapolating the mesh, from 16 and 32 points, changes that by 0.00 eV. The DFT code's own correction for the incomplete basis, taken from two further runs on that finer mesh, one without it and one with it and with the program's own choice of bands and screening cutoff, changes it by −0.01 eV. The self-energy's off-diagonal terms, which let the bands mix, are from one more run on that mesh, and change the gap by −0.05 eV. The numerical error is about ±0.25 eV, mostly from the basis. The basis's share of that error isn't measured for this crystal, but is taken as 40% of the correction, and at least 0.25 eV. That of the mixing isn't estimated, and is left out.", "Where r²SCAN mixes Zn's filled 3d levels into the valence top, the off-diagonal terms can undo part of that and raise the top, though no second code has checked by how much.", "The weights Z, the gaps between the same states and any remark on the bands' order are for the states before they mix.", "The compact d levels of Zn converge very slowly with the basis in GW, so where they form a band edge, the gap rests on the DFT code's correction for that basis, and may be off by a few tenths of an eV. Its accuracy isn't established for Zn, where the error may be larger.", "Spin–orbit coupling changes r²SCAN's gap by under 0.02 eV.", "The quasiparticle equation is linearised, but for the off-diagonal terms' effect, which is the difference between its roots with and without them. The weights Z are from the runs without the basis correction.", "The DFT code gives the quasiparticle levels and their correction for the basis, and our own scripts extrapolate them in k-points and interpolate them onto a denser mesh of k-points."]}, "run_times": {"this_property": ["G₀W₀@r²SCAN quasiparticle energies with their ground state (16 atoms, 16 k-points, 509 bands, 100 eV screening cutoff): 3.3 min on 4 vCPUs (Intel Xeon).", "G₀W₀@r²SCAN quasiparticle energies with their ground state (16 atoms, 32 k-points, 509 bands, 100 eV screening cutoff): 48 s on 16 vCPUs (AMD EPYC).", "G₀W₀@r²SCAN quasiparticle energies without the basis correction, with their ground state (16 atoms, 32 k-points, 509 bands, 100 eV screening cutoff): 2.5 min on 4 vCPUs (AMD EPYC).", "G₀W₀@r²SCAN quasiparticle energies with the basis correction, with their ground state (16 atoms, 32 k-points, 357 bands, 101 eV screening cutoff): 2.2 min on 4 vCPUs (AMD EPYC).", "G₀W₀@r²SCAN quasiparticle energies with the basis correction and off-diagonal terms, with their ground state (16 atoms, 32 k-points, 357 bands, 101 eV screening cutoff): 3.1 min on 4 vCPUs (Intel Xeon).", "r²SCAN+SOC single point with band energies (16 atoms, 48 k-points, with a search for the band edges over many further k-points): 53 s on 4 vCPUs (Intel Xeon 6975P-C).", "Together these used 61 vCPU-minutes."]}}